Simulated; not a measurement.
{"formula": "SrCaZnSb2", "space_group": "Cmc2_1", "property": "electronic permittivity and Born charges", "method": {"name": "HSE06 perturbation theory, with the ions held, on the structure from r²SCAN+rVV10", "program": "dft", "known_error": "In our tests of HSE06 on 19 crystals without moments, the electronic permittivity was typically 2% from the measured one, and at worst 35% too low."}, "notes": ["The structure's stability wasn't tested in HSE06.", "The values leave out spin–orbit coupling.", "The remaining notes are on the crystal's structure and ground state.", "With spin–orbit coupling a gap in r²SCAN+rVV10 is usually too narrow, so it needn't be nearer the real one than the gap without."], "caution": "Some of these results are doubtful; see the notes after them.", "values": {"electronic_permittivity": null, "refractive_index": null, "principal_refractive_indices": null, "birefringence": null, "reflectance_below_the_gap": null, "electronic_polarisability_Å3_per_formula_unit": null, "electronic_permittivity_tensor": null, "born_charges_e": null}, "structure": {"cell": {"a": 4.585, "b": 17.621, "c": 7.234}, "sites": [["Sr", "4a", 0, 0.202, 0], ["Ca", "4a", 0, 0.0168, 0.282], ["Zn", "4a", 0, 0.41, 0.1233], ["Sb", "4a", 0, 0.1629, 0.5261], ["Sb", "4a", 0, 0.4365, 0.5027]], "relaxed_in": "r²SCAN+rVV10", "starting_structure": "a calculated one from the Open Quantum Materials Database"}, "ground_state": {"method": "r²SCAN+rVV10", "program": "dft", "energy_above_hull_meV_per_atom": 0, "magnetic_order": "none"}, "notes_on_the_results": {"notes": ["Those differ slightly, which adds to the error of any difference between the runs, and can by itself fail a check.", "The numbers that follow are only as calculated, and are too unsure to count as results. The response to a field didn't converge with the k-points of our usual mesh, and no finer one was run.", "Electronic permittivity ε∞, with the ions held: 10.18 along a, 9.51 along b and 9.84 along c, with a mean of 9.84. Well below the gap and above the vibrations, the mean gives a refractive index of 3.137, and the birefringence is 0.107.", "Born charges in e, as means over directions: Sr +2.60 (principal values +2.02, +2.28 and +3.49), Ca +1.95 (principal values +1.39, +2.11 and +2.36), Zn +1.69 (principal values +1.36, +1.65 and +2.05), Sb1 −3.13 (principal values −3.38, −3.33 and −2.70), Sb2 −3.10 (principal values −3.31, −3.28 and −2.72).", "Where the gap without exact exchange is narrow or closed, as it is here, HSE06's electronic permittivity can be far off.", "The remaining notes are on the crystal's structure and ground state.", "In r²SCAN+rVV10, a gap as narrow as this crystal's is often half the real one, or less."]}, "run_times": {"this_property": ["HSE06 single point (10 atoms, 36 k-points): 24 s on 16 vCPUs (AMD EPYC).", "HSE06 DFPT permittivity and Born charges with their ground state (10 atoms, 36 k-points): 15 min on 32 vCPUs (AMD EPYC).", "r²SCAN DFPT permittivity and Born charges with their ground state (10 atoms, 36 k-points): 87 s on 16 vCPUs (AMD EPYC).", "r²SCAN DFPT permittivity and Born charges with their ground state (10 atoms, 160 k-points, 630-point k-mesh for the density and further k-points of its own for the field's response): 1.7 min on 16 vCPUs (AMD EPYC).", "Together these used 9.0 vCPU-hours."]}}